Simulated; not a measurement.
{"formula": "Mg(OH)2", "space_group": "P-3m1", "property": "relaxed structure and ground state", "method": {"name": "revPBE", "program": "dft", "in_general": "The crystal is relaxed with density functional theory in a plane-wave PAW code, using revPBE, a GGA functional, with spin. DFT starts from a learned potential's guess (PET-MAD or PET-OMat) where that lies near the starting structure, and from the starting structure too where the guess goes far. A few collinear magnetic orders are tried wherever a moment survives, and the relaxation keeps the starting symmetry unless such an order lowers it. All this is at 0 K, for perfectly ordered crystals, without zero-point energy, spin–orbit coupling, a Hubbard U or long-range dispersion forces."}, "caution": "Some of these results are doubtful; see the notes after them.", "values": {"volume_Å3_per_atom": 10.39, "density_g_per_cm3": 1.86, "formation_energy_eV_per_atom": -1.602, "band_gap_eV": 3.54, "least_direct_gap_eV": 3.54, "magnetic_order": "none"}, "structure": {"cell": {"a": 3.225, "c": 5.767}, "sites": [["Mg", "1a", 0, 0, 0], ["O", "2d", "1/3", "2/3", 0.1806], ["H", "2d", "1/3", "2/3", 0.3478]], "relaxed_in": "revPBE", "starting_structure": "a measured one from the Crystallography Open Database", "before_relaxation": {"space_group": "P-3m1", "cell": {"a": 3.142, "c": 4.766}, "sites": [["Mg", "1a", 0, 0, 0], ["O", "2d", "1/3", "2/3", 0.2216], ["H", "2d", "1/3", "2/3", 0.4303]]}}, "measured": ["Measured at an unlisted temperature: a = 3.142 Å and c = 4.766 Å (Neues Jahrbuch für Mineralogie. Monatshefte, page 137, 1967; COD 1000054). The relaxed volume is 27.5% larger. In the measured cell, the relaxed fractional coordinates put every atom but H within 0.20 Å of its measured place, and every H within 0.40 Å. A measured place of H is often rough, above all where it was found with X-rays, which hardly see H and put it too near the atom that it is bonded to."], "notes_on_the_results": {"notes": ["Relaxed Mg(OH)₂: space group P-3m1, 5 atoms in the primitive cell, 10.39 Å³ per atom, 1.86 g/cm³", "Neighbours: Mg has 6 O at 2.13 Å [MgO₆ octahedron, angles 82 to 98°]. O has 1 H at 0.96 Å and 3 Mg at 2.13 Å. H has 1 O at 0.96 Å. The shortest Mg–Mg distance is 3.23 Å.", "The strongest bonds, judged by their lengths, form layers, and the shortest contact between those is H–H at 2.56 Å.", "DFT ends in this structure from a learned potential's guess, which lay near the starting structure.", "Formation energy: −1.602 eV per atom, from hcp Mg (space group P6_3/mmc), O₂ molecules and H₂ molecules.", "Magnetism: no moments survive from a start with parallel spins.", "Band gap (revPBE): 3.54 eV, direct, at Γ."], "on_the_method": {"caveats": ["Its layers, chains or molecules are all but unbound in this functional, so its volume probably depends on where the relaxation stopped."]}}, "run_times": {"this_calculation": ["revPBE single point (5 atoms, 245 k-points, spin-polarised): 1 s on 4 vCPUs (Intel Xeon).", "revPBE relaxation, 3 runs (5 atoms): from 1 s (196 k-points, 2 steps) to 18 s (245 k-points, 28 steps) on 4 vCPUs (Intel Xeon), summing to 36 s.", "revPBE single point with band energies, 2 runs (5 atoms, 196 k-points): 1 s (bands at 3 k-points) and 4 s (bands at 139 k-points) on 4 vCPUs (Intel Xeon).", "Together these used 2.8 vCPU-minutes."]}}